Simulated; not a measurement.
{"series": "Knocking atoms off a rearranged form of amorphous HfO₂ with F, along the normal", "what_changes": "the kicked atoms", "about": "These values are gathered from the members' own records, and the series may have further members that aren't given here. A pair of members is compared in the methods that have both. The methods disagree on it if two put it in opposite orders, each by more than any stated margin, and it's otherwise too close to tell if one is within that margin. Signs are counted likewise. A percentage is null where the mean size is within the margin. Agreement between methods doesn't show that they're right.", "quantities": [{"quantity": "the least kick that takes it off, in eV", "methods_and_checks": ["Molecular dynamics in r²SCAN in VASP, on few k-points, with each threshold found to within 3%. Where surfaces are compared, each has one site, chosen for its few bonds to the host, and beside a foreign atom if any is. It needn't be the easiest site. A group's atoms all get the same velocity, and the threshold for a recoil of just one of them could be quite different. A sample was searched again in other functionals. Three thresholds in r²SCAN were checked against electron-beam damage. A threshold's largest part is the energy to free an atom, which was checked by 24 elements' cohesive energies, without zero-point or spin–orbit terms. In r²SCAN those are a mean of 0.36 eV (6%) off, and the differences between elements 0.51 eV (25%), of which 94% have the right sign. The three thresholds meet the marks that were set beforehand, and those differences miss theirs, of 20%. Neither check has a surface of this sort, so it's unchecked."], "members": [{"member": "F from atom 95, with 2 bonds to Hf", "note": "Its own record lists doubts.", "r²SCAN": 9.86}, {"member": "F from atom 96, with 1 bond to Hf", "note": "Its own record lists doubts.", "r²SCAN": 7.83}, {"member": "HfF from atom 63, with 5 bonds to F and O", "note": "HfF₃O leaves.", "r²SCAN": 16.6}, {"member": "HfF from atom 79, with 6 bonds to Hf and O", "note": "The search was stopped unfinished, for want of computing time. A kick of 32.75 eV took the Hf off, as HfFO. One of 27.69 eV didn't. Its own record lists doubts."}, {"member": "HfF from atom 80, with 5 bonds to F and O", "note": "HfF₄ leaves. Its own record lists doubts.", "r²SCAN": 13.6}, {"member": "HfF from atom 84, with 7 bonds to Hf and O", "note": "HfFO₂ leaves. It probably has to squeeze past another atom. Its own record lists doubts.", "r²SCAN": 28.8}, {"member": "HfF from atom 87, with 7 bonds to F, Hf and O", "note": "HfF₃O leaves. It probably has to squeeze past another atom. After a weaker kick it comes back while moving fast sideways, and might then bounce off. Its own record lists doubts.", "r²SCAN": 25.2}, {"member": "HfF₃ from atom 80, with 5 bonds to Hf and O", "note": "Its own record lists doubts.", "r²SCAN": 18.1}, {"member": "HfF₄ from atom 63, with 5 bonds to Hf and O", "note": "Its own record lists doubts.", "r²SCAN": 11.5}, {"member": "O from atom 83, with 3 bonds to Hf", "r²SCAN": 10.5}, {"member": "O from atom 88, with 2 bonds to Hf", "r²SCAN": 12.6}]}, {"quantity": "the frozen removal energy, in eV", "methods_and_checks": ["In VASP, on few k-points. The energy to take the kicked atoms far away with every atom frozen, theirs and the slab's, as single points on the r²SCAN structure. The slab and the free atoms are each neutral, and each the lowest that a few starting spins led to. The other methods start from r²SCAN's electronic states, and only rVV10 has long-range dispersion. Nothing relaxes, so it's more than a desorption energy. It can't be measured."], "members": [{"member": "F from atom 95, with 2 bonds to Hf", "note": "Its own record lists doubts.", "r²SCAN": 7.53, "r²SCAN+rVV10": 7.6, "PBEsol": 7.79, "RPBE": 7.03, "HSE06": 7.31}, {"member": "F from atom 96, with 1 bond to Hf", "note": "Its own record lists doubts.", "r²SCAN": 7.32, "r²SCAN+rVV10": 7.35, "PBEsol": 7.63, "RPBE": 7.03, "HSE06": 7.12}, {"member": "HfF from atom 63, with 5 bonds to F and O", "r²SCAN": 20.04, "r²SCAN+rVV10": 20.31, "PBEsol": 19.75, "RPBE": 17.78, "HSE06": 20.33}, {"member": "HfF from atom 79, with 6 bonds to Hf and O", "note": "Its own record lists doubts.", "r²SCAN": 19.56, "r²SCAN+rVV10": 19.93, "PBEsol": 19.39, "RPBE": 17.13, "HSE06": 19.58}, {"member": "HfF from atom 80, with 5 bonds to F and O", "note": "Its own record lists doubts.", "r²SCAN": 19.9, "r²SCAN+rVV10": 20.26, "PBEsol": 19.5, "RPBE": 17.37, "HSE06": 19.93}, {"member": "HfF from atom 84, with 7 bonds to Hf and O", "note": "Its own record lists doubts.", "r²SCAN": 21.27, "r²SCAN+rVV10": 21.68, "PBEsol": 20.84, "RPBE": 18.34, "HSE06": 21.35}, {"member": "HfF from atom 87, with 7 bonds to F, Hf and O", "note": "Its own record lists doubts.", "r²SCAN": 21.75, "r²SCAN+rVV10": 22.13, "PBEsol": 21.36, "RPBE": 18.91, "HSE06": 21.65}, {"member": "HfF₃ from atom 80, with 5 bonds to Hf and O", "note": "Its own record lists doubts.", "r²SCAN": 14.87, "r²SCAN+rVV10": 15.32, "PBEsol": 14.27, "RPBE": 12.04, "HSE06": 14.75}, {"member": "HfF₄ from atom 63, with 5 bonds to Hf and O", "note": "Its own record lists doubts.", "r²SCAN": 12.96, "r²SCAN+rVV10": 13.37, "PBEsol": 12.18, "RPBE": 10.24, "HSE06": 12.74}, {"member": "O from atom 83, with 3 bonds to Hf", "r²SCAN": 9.62, "r²SCAN+rVV10": 9.72, "PBEsol": 9.92, "RPBE": 8.87, "HSE06": 9.27}, {"member": "O from atom 88, with 2 bonds to Hf", "r²SCAN": 10.15, "r²SCAN+rVV10": 10.2, "PBEsol": 10.48, "RPBE": 9.55, "HSE06": 9.84}], "agreement": {"margin": 0.1, "all methods": {"on_each_member's_sign": {"agree": 11, "disagree": 0}, "on_each_pair's_order": {"agree": 53, "disagree": 0, "too_close_to_tell": 2}}, "r²SCAN+rVV10 against r²SCAN": {"on_each_member's_sign": {"agree": 11, "disagree": 0}, "on_each_pair's_order": {"agree": 54, "disagree": 0, "too_close_to_tell": 1}, "mean_difference": 0.264, "mean_absolute_difference_as_percent_of_the_mean_size": 1.8, "mean_absolute_difference_in_changes_between_members_as_percent_of_their_mean_size": 2.8}, "PBEsol against r²SCAN": {"on_each_member's_sign": {"agree": 11, "disagree": 0}, "on_each_pair's_order": {"agree": 55, "disagree": 0}, "mean_difference": -0.169, "mean_absolute_difference_as_percent_of_the_mean_size": 2.6, "mean_absolute_difference_in_changes_between_members_as_percent_of_their_mean_size": 7.0}, "RPBE against r²SCAN": {"on_each_member's_sign": {"agree": 11, "disagree": 0}, "on_each_pair's_order": {"agree": 54, "disagree": 0, "too_close_to_tell": 1}, "mean_difference": -1.88, "mean_absolute_difference_as_percent_of_the_mean_size": 12.5, "mean_absolute_difference_in_changes_between_members_as_percent_of_their_mean_size": 18.1}, "HSE06 against r²SCAN": {"on_each_member's_sign": {"agree": 11, "disagree": 0}, "on_each_pair's_order": {"agree": 55, "disagree": 0}, "mean_difference": -0.1, "mean_absolute_difference_as_percent_of_the_mean_size": 1.2, "mean_absolute_difference_in_changes_between_members_as_percent_of_their_mean_size": 3.3}}}]}